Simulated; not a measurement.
{"formula": "LaPd2Sb2", "space_group": "I4/mmm", "property": "Bader charges", "method": {"name": "r²SCAN, with Bader's analysis of the density", "program": "our DFT code", "known_error": "In our tests on over 100 crystals, our DFT code's and VASP's mean charges of an element differed by 0.01 e in the median, and by about 0.3 e at most, in perchlorates, where our DFT code's match a calculation with all the electrons."}, "notes": ["A Bader charge is not an oxidation state: in a salt it's usually smaller, and in an alloy it also counts how the atoms share the space.", "Our own script averages the atoms' charges, and gives any maximum of the density on a bond between two like atoms of a non-metal or metalloid to those atoms.", "Electrons between the atoms, as in an electride, count as an atom's unless the density has a maximum there.", "The values leave out spin–orbit coupling."], "caution": "The crystal's structure or ground state is in some doubt; see the notes after the results.", "structure": {"cell": {"a": 4.557, "c": 11.125}, "sites": [["La", "2a", 0, 0, 0], ["Pd", "4d", 0, 0.5, 0.25], ["Sb", "4e", 0, 0, 0.3724]], "relaxed_in": "r²SCAN", "starting_structure": "a calculated one from the Alexandria database"}, "values": {"mean_charges_e": {"La": 1.58, "Pd": -0.57, "Sb": -0.22}, "mean_basin_volumes_Å3": {"La": 23.9, "Pd": 20.6, "Sb": 25.1}}, "ground_state": {"method": "r²SCAN", "program": "our DFT code", "energy_above_hull_meV_per_atom": 39, "magnetic_order": "none"}, "notes_on_the_results": {"notes": ["The remaining notes are on the crystal's structure and ground state.", "The crystal lies 39 meV per atom above another structure of this formula, one from the Materials Project in space group P4/nmm."]}, "run_times": {"this_property": ["Our DFT code, r²SCAN single point with Bader charges (5 atoms, 864 k-points): 29 s on 4 vCPUs (Intel Xeon)."]}}